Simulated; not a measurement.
{"formula": "Pb2VO(PO4)2", "space_group": "P2_1/c", "property": "a calculation that gave no result", "of": {"calculation": "magnetocrystalline anisotropy", "settings": {"functional": "r2SCAN", "self-consistent": false}}, "method": {"name": "magnetocrystalline anisotropy, for the crystal as relaxed in r²SCAN+U (U = 1 eV on V)", "program": "dft"}, "notes": ["The remaining notes are on the crystal's structure and ground state.", "r²SCAN+U can choose the wrong magnetic order, or give one to a crystal that really has none.", "A U can give moments to a compound with one d electron that really has none, as it does the metal SrVO₃, and VO₂, whose ions really pair."], "caution": "The crystal's structure or ground state is in some doubt; see the notes after the results.", "structure": {"cell": {"a": 9.872, "b": 9.061, "c": 8.774, "beta": 100.51}, "sites": [["Pb", "4e", 0.1396, 0.1926, 0.0205], ["Pb", "4e", 0.2158, 0.643, 0.8941], ["V", "4e", 0.437, 0.0009, 0.7425], ["P", "4e", 0.0756, 0.5468, 0.232], ["P", "4e", 0.4671, 0.2498, 0.4958], ["O", "4e", 0.0565, 0.0991, 0.3777], ["O", "4e", 0.0601, 0.1213, 0.7509], ["O", "4e", 0.0903, 0.6177, 0.3958], ["O", "4e", 0.2048, 0.5847, 0.164], ["O", "4e", 0.3703, 0.1518, 0.5731], ["O", "4e", 0.3712, 0.1493, 0.8839], ["O", "4e", 0.4008, 0.5347, 0.7239], ["O", "4e", 0.4289, 0.6617, 0.3885], ["O", "4e", 0.4384, 0.6505, 0.0807]], "relaxed_in": "r²SCAN+U (U = 1 eV on V)", "starting_structure": "a measured one from the Crystallography Open Database"}, "ground_state": {"method": "r²SCAN+U", "program": "dft", "energy_above_hull_meV_per_atom": 0, "magnetic_order": "antiferromagnetic", "kind_of_order_is_decided_in_this_method": false}, "notes_on_the_results": {"notes": ["The anisotropy is not settled, since second variation couldn't be solved, and self-consistent runs alone aren't made for an order of so low a symmetry. The finest k-mesh has 18 points, with a smearing of 0.05 eV.", "The remaining notes are on the crystal's structure and ground state.", "The magnetic order is undecided, since the lowest states are too close to rank with confidence.", "The gap depends on the order: in r²SCAN+U and on the same k-points, another state, with a net moment of 1.0 μB per formula unit, has a gap that is 0.23 eV narrower."]}, "run_times": {"this_calculation": ["r²SCAN single point with force-theorem magnetic anisotropy, stopped by an error (56 atoms, 18 k-points, spin-polarised): 11 min on 16 vCPUs (Intel Xeon).", "r²SCAN single point (56 atoms, 18 k-points, spin-polarised): 81 s on 16 vCPUs (Intel Xeon).", "pymatgen, Ewald sums of magnetic dipoles: 1 s on 4 vCPUs (Intel Xeon).", "Together these used 3.2 vCPU-hours."]}}